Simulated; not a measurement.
{"formula": "CdZnTe2", "space_group": "I-42d", "property": "point defect", "of": {"defect": "Cd on Zn's site"}, "method": {"name": "DD-RSH-CAM supercell at one k-point, with the atoms held where r²SCAN+rVV10 left them after a search in PBEsol, and corrected for its size", "program": "VASP 6.6.1, with our DFT code for the band gap and the permittivities, and pydefect 0.10.1 for the correction", "known_error": "This sort of defect wasn't checked systematically, but donors' levels deeper than 0.1 eV were 0.4 eV from measured ones on average, and anion vacancies' 0.2 eV."}, "notes": ["Charges from +2 to −2 were calculated, in a supercell of 48 atoms whose images lie 11.8 Å apart. There, at one mean-value k-point, away from Γ, VASP relaxed twelve defect structures with PBEsol, and then, with r²SCAN+rVV10, the best at each charge that the defect held. A relaxation stops, often at its first step in the second functional, once it is predicted to gain under 4 meV more in the first or 8 meV in the second, and that gain is counted. One that runs out of steps may have up to 50 meV left. The size correction (after Kumagai and Oba) uses a static permittivity of 10.4 to 10.6 by axis.", "An electron that might trap itself beside it wasn't sought. Only the nearest neighbours are listed, so longer bonds may be left out.", "The remaining notes are on the crystal's structure and ground state.", "Only estimates put some other structures of this formula higher, so one may still be lower. They rest partly on a stored DFT result in VASP's r²SCAN+rVV10, shifted by a fit to the scale of our DFT code's r²SCAN+rVV10, and partly on a structure that a learned potential relaxed, and DFT didn't.", "The gap in r²SCAN+rVV10 is typically 20 to 30% too narrow, by our tests.", "With spin–orbit coupling a gap in r²SCAN+rVV10 is usually too narrow, so it needn't be nearer the real one than the gap without."], "values": {"host_band_gap_eV": 2.3, "stable_charges": [0], "transition_levels": []}, "structure": {"cell": {"a": 6.321, "c": 12.476}, "sites": [["Cd", "4a", 0, 0, 0], ["Zn", "4b", 0, 0, 0.5], ["Te", "8d", 0.2745, 0.25, 0.125]], "relaxed_in": "r²SCAN+rVV10", "starting_structure": "a calculated one from the Materials Project"}, "ground_state": {"method": "r²SCAN+rVV10", "program": "our DFT code", "energy_above_hull_meV_per_atom": 4, "magnetic_order": "none"}, "notes_on_the_results": {"notes": ["VASP then ran DD-RSH-CAM on one of the defect's structures and on the perfect cell, with the atoms held. Those are the states that were stable in r²SCAN or might become so, and the hybrid hasn't tested any other charge. The valence-band top is the perfect cell's highest level, moved by r²SCAN's step from its k-point to the true top, and the gap of 2.3 eV is DD-RSH-CAM's by our DFT code. These values leave out spin–orbit coupling, which narrows the ground state's gap by 0.26 eV. DD-RSH-CAM's share of exact exchange falls from 100% at short range to 13% at long range, which is the inverse of the crystal's electronic permittivity, and is half way between at 0.4 Å.", "The defect is neutral at every Fermi level, with no level found in the gap. No positive state was found to be stable in the gap. No negative state was found to be stable in the gap.", "Counting from the valence-band top, the study from r²SCAN+rVV10's energies, in HSE06's gap of 1.9 eV, has no level in the gap.", "At a charge of 0, it has 4 Te at 2.79 Å, where Zn had 4 Te at 2.64 Å."]}, "run_times": {"this_property": ["Our DFT code, r²SCAN DFPT permittivity and Born charges with their ground state (8 atoms, 5×5×5 k-mesh, 7×7×7 k-mesh for the density and further k-points of its own for the field's response): 55 s on 16 vCPUs (AMD EPYC).", "Our DFT code, RPA@r²SCAN dielectric matrix at one q-point with its ground state (8 atoms, 4 k-points, 1,040 empty bands, 150 eV screening cutoff): 15 s on 16 vCPUs (AMD EPYC).", "Our DFT code, DD-RSH-CAM single point (8 atoms, 75 k-points): 40 s on 16 vCPUs (AMD EPYC).", "Our DFT code, r²SCAN single point, 2 runs (8 atoms): 7 s (36 k-points) and 10 s (147 k-points) on 4 vCPUs (AMD EPYC).", "Our DFT code, r²SCAN single point with band energies, 3 runs (8 atoms): from 8 s (36 k-points, bands at 3 k-points) to 14 s (36 k-points, bands at 39 k-points) on 4 vCPUs, summing to 34 s.", "Our DFT code, HSE06 single point (8 atoms, 75 k-points): 38 s on 16 vCPUs (AMD EPYC).", "Our DFT code, r²SCAN DFPT Γ-point phonons, permittivity and Born charges with their ground state (8 atoms, 5×5×5 k-mesh, 7×7×7 k-mesh for the density and further k-points of its own for the field's response): 1.8 min on 16 vCPUs (AMD EPYC).", "pydefect, finite-size charge corrections, 12 runs: 2 to 3 s each on 4 vCPUs (Intel Xeon), summing to 25 s.", "Its runs, timed or not, include those on the perfect crystal, and the semilocal search for the defect's structures."]}}